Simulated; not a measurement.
{"material": "amorphous Ge₅₀Sn₁₅Sb₅Te₃₀", "nominal_atomic_percent": {"Ge": 50.0, "Sb": 5.0, "Sn": 15.0, "Te": 30.0}, "how_its_cells_were_made": "A learned potential (a NEP) cooled 6 melts of about 100 atoms (starting temperature 1200 K) at 0.7 K/ps, under 0.3 GPa, and another, PET-MAD, annealed them. VASP, in r²SCAN+rVV10 without spin, then relaxed each glass's atoms and volume at 0 K. The melts were cooled under a load, which was chosen to bring six trial glasses near their measured densities. So fast a quench leaves more disorder than a real glass has, and the composition may really crystallise or unmix.", "cells": 6, "density": {"method": "The volume that VASP's r²SCAN+rVV10 gave after the learned potential's quench.", "known_error": "It was about 4% under the measured density in 32 chalcogenide glasses and films.", "g_per_cm3": 5.7}, "thermal_conductivity": {"method": "Calculated by the harmonic theory of Allen and Feldman, in r²SCAN+rVV10 without spin, by our plane-wave PAW DFT code. That relaxed each cell's atoms again at its volume, to 0.003 eV/Å, and found its force constants by perturbation theory, at 300 eV and Γ. They were interpolated to 4×4×4 wavevectors. The long-ranged forces of the Born charges are left out in every cell, where the filled and empty levels at that k-point, which may be a defect's, lie within 0.5 eV, and the levels there are smeared by 0.05 eV. A mode's diffusivity sums its couplings to the others by the heat flux, and we gave that sum's delta function a Gaussian's standard deviation of 0.35 to 0.38 meV, which is four spacings of the lower half of the modes. The modes have Bose–Einstein statistics, and the structure is frozen at every temperature. Anharmonicity, the long free paths of sound waves, any electrons' heat and a film's interfaces are left out.", "known_error": "It usually reads low, and it failed its check on changes. For about 35 chalcogenide glasses and films at room temperature, it gave a median of about 0.75 of the measured value, and 0.6 to 1.15 for eight in ten. Most bulk selenides read about 0.7, as did Ge₂Sb₂Te₅, the best-measured film, while one laboratory's films and two Te-rich glasses mostly read high. It followed the changes among bulk Ge–Ga–Se glasses, but among like tellurides it did worse than assuming none. Other temperatures are unchecked, and many such glasses soften or crystallise below 600 K.", "numerical_tests": "In tests on about ten chalcogenide cells, another k-point moved the value at 300 K by up to 4%, and the recommended 500 eV by about 1% at most. Leaving out the Born charges' forces lowered it by 2 to 6%. VASP's force constants, with our own sum, gave 7% more in one cell. Twice the atoms moved GeSe₂'s by −1 ± 3%.", "at_300_k_w_per_m_k": 0.194, "its_standard_error_over_the_cells": 0.002, "by_cell_at_300_k_w_per_m_k": {"1": 0.19, "2": 0.197, "3": 0.196, "4": 0.194, "5": 0.189, "6": 0.198}, "thermal_diffusivity_at_300_k_mm2_per_s": 0.14, "by_temperature_w_per_m_k": {"100 K": 0.177, "150 K": 0.187, "200 K": 0.191, "250 K": 0.193, "300 K": 0.194, "400 K": 0.195, "500 K": 0.196, "600 K": 0.196}}, "minimum_thermal_conductivity": {"method": "Cahill and Pohl's formula, for comparison, with the speeds of sound from Voigt's averages of VASP's r²SCAN+rVV10 elastic constants. For those a learned potential proposed how the ions follow a strain.", "known_error": "It reads high. For about 35 chalcogenides, the value at 300 K was a median 1.3 times the measured one, and 1.1 to 2.1 for eight in ten. Such cells' Young's moduli average about 14% under the measured ones, so the speeds are probably a little low.", "longitudinal_and_transverse_speeds_km_per_s": [3.1, 1.74], "at_300_k_w_per_m_k": 0.38, "at_high_temperature_w_per_m_k": 0.39}, "thermodynamics": {"method": "Our harmonic sums over the same r²SCAN+rVV10 modes of our DFT code, at constant volume.", "known_error": "They weren't checked against measurements. They leave out anharmonicity, expansion, the glass transition and the configurational entropy.", "heat_capacity_j_per_g_k": {"100 K": 0.189, "150 K": 0.219, "200 K": 0.232, "250 K": 0.239, "300 K": 0.243, "400 K": 0.248, "500 K": 0.25, "600 K": 0.251}, "vibrational_entropy_at_300_k_j_per_k_and_mole_of_atoms": 43.0, "zero_point_energy_mev_per_atom": 23.5}, "vibrations": {"method": "Our sums over the same harmonic r²SCAN+rVV10 modes and Allen–Feldman diffusivities of our DFT code, with the cells pooled. A participation ratio is 1 where all atoms share a mode's energy equally.", "known_error": "They weren't checked against measurements. In four cells of various glasses, VASP's wavenumbers agreed within about 5 cm⁻¹ (root mean square). So small a cell describes the lowest band poorly, and overstates a localised mode's participation ratio.", "columns": ["per cent of the modes", "their mean diffusivity in mm²/s", "per cent of the conductivity at 300 K", "their mean participation ratio at Γ"], "by_wavenumber_per_cm": {"0 to 20": [1.3, 0.684, 6.8, 0.23], "20 to 40": [7.9, 0.324, 18.9, 0.36], "40 to 60": [13.3, 0.25, 24.6, 0.45], "60 to 80": [13.7, 0.203, 20.5, 0.49], "80 to 100": [10.4, 0.137, 10.5, 0.41], "100 to 120": [6.7, 0.107, 5.2, 0.27], "120 to 140": [7.9, 0.085, 4.8, 0.26], "140 to 160": [6.7, 0.064, 3.1, 0.23], "160 to 180": [5.9, 0.046, 1.9, 0.21], "180 to 200": [5.8, 0.031, 1.2, 0.16], "200 to 220": [5.2, 0.026, 0.9, 0.15], "220 to 240": [4.7, 0.023, 0.7, 0.15], "240 to 260": [4.9, 0.015, 0.5, 0.12], "260 to 280": [4.0, 0.01, 0.3, 0.09], "280 to 300": [1.4, 0.005, 0.0, 0.06], "300 to 320": [0.1, 0.007, 0.0, 0.05]}}, "run_times": ["r²SCAN+rVV10 relaxation, perturbation theory and Allen–Feldman sums in our DFT code, 6 runs (99 to 101 atoms): 799 to 994 s each on 16 vCPUs (AMD EPYC)."]}